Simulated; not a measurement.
{"formula": "VCrPt2", "space_group": "Cmmm", "property": "relaxed structure and formation energy", "method": {"name": "r²SCAN", "program": "dft", "known_error": "On magnetic metals in our tests, it missed measured formation enthalpies by 0.08 eV per atom and volumes by 2% on average. Its competing phases and elements may have used any of our builds. Put on one zero, their energies agreed within 0.13 meV per atom in nine of ten, but about one magnetic run in fifty ended in another state."}, "notes": ["A learned potential took the relaxation's first steps, and DFT finished it. No distortion of lower symmetry was looked for, except any that an order of spins or orbitals brings, so the crystal may be unstable against one.", "The values with spin–orbit coupling rest on a further run, with no atom moved and the spins started along c. All the others leave it out.", "The hull is built from a list of measured and predicted phases of these elements, in the same method. Most of those were relaxed by a learned potential and then loosely by DFT, which in a few left the potential's cell as it was.", "In our tests the cohesive energies of 22 transition metals missed by 0.4 eV per atom on average, and a compound carries its elements' errors in proportion.", "The states at the Fermi level are averaged over about 0.1 eV.", "The formation energy is relative to bcc V, antiferromagnetic bcc Cr and fcc Pt.", "Our list of phases has no other structure of this formula, so none was compared.", "r²SCAN puts the magnetic metals Cr, Fe and Co too low in energy beside many of their compounds, so one that has been made can seem unstable, most of all where that element is among its competing phases. In our tests, the formation energies of CoSb, Co₂P, Zr₂Co, HfCo₂, FeGe, FeSi and Cr₃Si lay about 0.1 to 0.2 eV per atom above measured ones, but those of Pt's alloys with Cr or Fe (CrPt₃, FePt, FePt₃ and Fe₃Pt) lay about as far below.", "r²SCAN can give a metal moments that are too large, or that the real one lacks, and can choose the wrong order."], "structure": {"cell": {"a": 5.461, "b": 7.689, "c": 2.73}, "sites": [["V", "2a", 0, 0, 0], ["Cr", "2b", 0.5, 0, 0], ["Pt", "4f", 0.25, 0.25, 0.5]], "relaxed_in": "r²SCAN", "before_relaxation": {"source": "a calculated one from the Alexandria database", "space_group": "Cmmm", "cell": {"a": 5.398, "b": 7.744, "c": 2.717}, "sites": [["V", "2a", 0, 0, 0], ["Cr", "2b", 0.5, 0, 0], ["Pt", "4f", 0.25, 0.25, 0.5]]}}, "values": {"formation_energy_eV_per_atom": -0.525, "energy_above_hull_meV_per_atom": 52, "cohesive_energy_eV_per_atom": 5.41, "band_gap_eV": 0.0, "states_at_fermi_level_per_eV_per_atom": 0.89, "unenhanced_sommerfeld_coefficient_mJ_per_K2_per_mol_of_atoms": 2.09, "density_g_per_cm3": 14.29, "volume_Å3_per_atom": 14.33, "magnetic_order": "antiferromagnetic", "kind_of_order_is_decided_in_this_method": true, "net_moment_μB_per_formula_unit": 0.0, "formation_energy_with_spin_orbit_eV_per_atom": -0.518, "band_gap_with_spin_orbit_eV": 0.0, "states_at_fermi_level_with_spin_orbit_per_eV_per_atom": 0.93, "dimensions_of_bonding": 3, "is_polar": false, "nearest_neighbours_Å": {"Cr–Pt": 2.72, "V–Pt": 2.72}, "neighbours": {"V": "8 Pt at 2.72 Å, 2 V at 2.73 Å and 2 Cr at 2.73 Å [cuboctahedron]", "Cr": "8 Pt at 2.72 Å, 2 Cr at 2.73 Å and 2 V at 2.73 Å [cuboctahedron]", "Pt": "4 V at 2.72 Å, 4 Cr at 2.72 Å and 4 Pt at 2.73 Å [cuboctahedron]"}, "lowest_mixture_of_other_formulas": [{"formula": "CrPt", "space_group": "P4/mmm", "share_of_atoms": 0.5, "formation_energy_eV_per_atom": -0.477, "structure_is_from": "the Materials Project"}, {"formula": "VPt", "space_group": "Pmma", "share_of_atoms": 0.5, "formation_energy_eV_per_atom": -0.678, "structure_is_from": "the Materials Project"}], "energy_above_that_mixture_meV_per_atom": 52}, "run_times": {"relaxation_and_ground_state": ["The learned potential PET-OMat, first guess at the structure, which DFT may not use (4 atoms): 11 s on 4 vCPUs (AMD EPYC).", "r²SCAN single point (4 atoms, 144 k-points, spin-polarised): 99 s on 4 vCPUs (Intel Xeon).", "r²SCAN relaxation, 4 runs (spin-polarised): from 12 s (4 atoms, 704 k-points, 6 steps) to 36 s (4 atoms, 3,456 k-points, 5 steps) on 16 vCPUs (Intel Xeon), summing to 90 s.", "r²SCAN single point, 13 runs (spin-polarised, light settings): from 11 s (4 atoms, 864 k-points) to 37 s (8 atoms, 7×7×7 k-mesh) on 4 vCPUs (Intel Xeon), summing to 4.5 min.", "r²SCAN single point, 4 runs (spin-polarised): from 19 s (16 atoms, 192 k-points, light settings) to 27 s (8 atoms, 9×9×9 k-mesh) on 16 vCPUs (Intel Xeon), summing to 92 s.", "r²SCAN single point with band energies (8 atoms, 9×9×9 k-mesh, bands at 280 k-points, spin-polarised): 30 s on 16 vCPUs (Intel Xeon).", "r²SCAN single point with density of states (8 atoms, 6×6×6 k-mesh, 12×12×12 k-mesh for the density of states, spin-polarised): 14 s on 16 vCPUs (Intel Xeon).", "r²SCAN+SOC single point with density of states (8 atoms, 6×6×6 k-mesh, 12×12×12 k-mesh for the density of states): 50 s on 16 vCPUs (Intel Xeon).", "Together these used 99 vCPU-minutes."]}}